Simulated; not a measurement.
{"material": "Nb(110) on PtCoO₂(11−20) (delafossite structure)", "family": "metal films on ceramics with which they would react", "design": {"metal": "Nb(110)", "substrate": "PtCoO2(11-20)"}, "interface": "Nb(110) on PtCoO₂(11−20) (delafossite structure)", "metal_structure": "bcc", "model": "A clean film on a clean face, at 0 K. It is strained to a common cell with at least six of its atoms to a layer, and never to a smaller one or a multiple of that, even where the two lattices match, so it usually meets the face at many different sites. The work of adhesion is the work to part them, or twice the metal's surface energy if that is less. The contact angle follows from it by the Young–Dupré equation.", "method": "r²SCAN+rVV10 with PAW at 450 eV, in the DFT code. The learned potential PET-MAD searched for the face's reconstruction and the film's placing, and DFT relaxed the lowest that it found, with the ceramic's lower half held and the film's outer layers rigid. There is no dipole correction. Each material's crystal and surface energy, and an insulator's band edges, were calculated once beforehand, and aren't among this design's timed runs.", "check_against_measurements": {"summary": "This method failed its check. On 45 pairs that would react, changes in the work of adhesion were 1.3 J/m² from those of liquid drops, mostly read at second hand, where 0.45 was allowed and predicting none gives 0.94. Under half of the large changes had the right sign. The drops' works were divided by 0.78, for temperature. A real drop lies on the products of its reaction, while this film lies on the unreacted crystal. The angle was not scored, and the height and any barrier are unchecked.", "properties": {}}, "caution": "Some of these results are doubtful; see the notes after them.", "work_of_adhesion_J_per_m2": 4.28, "work_to_part_J_per_m2": 4.28, "work_to_part_before_sides_relax_J_per_m2": 4.92, "work_to_part_by_PET_MAD_J_per_m2": 3.83, "given_back_as_sides_relax_J_per_m2": {"film": 0.25, "ceramic": 0.4}, "contact_angle_degrees": 43, "metal_surface_energy_J_per_m2": 2.48, "ceramic_surface_energy_mean_of_both_faces_J_per_m2": 2.42, "first_layer_above_highest_ceramic_atom_angstrom": 1.72, "first_layer_to_nearest_ceramic_atom": {"Nb–Co": {"least_angstrom": 2.33, "mean_angstrom": 2.75, "film_atoms": 14, "film_atoms_near_the_least": 6, "near_means_within_angstrom": 0.35}, "Nb–Pt": {"least_angstrom": 2.52, "mean_angstrom": 2.93, "film_atoms": 14, "film_atoms_near_the_least": 6, "near_means_within_angstrom": 0.35}, "Nb–O": {"least_angstrom": 2.05, "mean_angstrom": 2.42, "film_atoms": 14, "film_atoms_near_the_least": 7, "near_means_within_angstrom": 0.35}}, "in_the_top_angstrom_of_a_cell_of_the_bare_face": "2 O, 1 Co and 1 Pt", "area_angstrom2": 115.3, "film_principal_strains": [0.0666, 0.0057], "angle_as_laid_between_film_shortest_in_plane_bond_and_face_shortest_repeat_degrees": 8.0, "k_mesh": [4, 2, 1], "crystals": ["PtCoO₂ is indexed in R-3m, with a = 2.811 Å, c = 17.763 Å, as DFT relaxed it. It started from the Materials Project's entry mp-19210, which PET-MAD relaxed first."], "structure_relaxed_by_PET_MAD": {"cell_angstrom": [[3.246, 5.921, 0.0], [-16.231, 5.921, 0.0], [0.0, 0.0, 26.849]], "elements": ["Co", "Co", "Co", "Co", "Pt", "Pt", "Pt", "Pt", "O", "O", "O", "O", "O", "O", "O", "O", "Co", "Co", "Co", "Co", "Pt", "Pt", "Pt", "Pt", "O", "O", "O", "O", "O", "O", "O", "O", "Co", "Co", "Co", "Co", "Pt", "Pt", "Pt", "Pt", "O", "O", "O", "O", "O", "O", "O", "O", "Co", "Co", "Co", "Co", "Pt", "Pt", "Pt", "Pt", "O", "O", "O", "O", "O", "O", "O", "O", "Co", "Co", "Co", "Co", "Pt", "Pt", "Pt", "Pt", "O", "O", "O", "O", "O", "O", "O", "O", "Co", "Co", "Co", "Co", "Pt", "Pt", "Pt", "Pt", "O", "O", "O", "O", "O", "O", "O", "O", "Nb", "Nb", "Nb", "Nb", "Nb", "Nb", "Nb", "Nb", "Nb", "Nb", "Nb", "Nb", "Nb", "Nb", "Nb", "Nb", "Nb", "Nb", "Nb", "Nb", "Nb", "Nb", "Nb", "Nb", "Nb", "Nb", "Nb", "Nb", "Nb", "Nb", "Nb", "Nb", "Nb", "Nb", "Nb", "Nb", "Nb", "Nb", "Nb", "Nb", "Nb", "Nb", "Nb", "Nb", "Nb", "Nb", "Nb", "Nb", "Nb", "Nb", "Nb", "Nb", "Nb", "Nb", "Nb", "Nb"], "positions_angstrom": [[-12.172, 8.886, 5.564], [-7.302, 8.886, 5.564], [-0.81, 2.964, 5.564], [-5.679, 2.964, 5.564], [-8.925, 5.925, 5.669], [-4.056, 5.925, 5.669], [-13.794, 5.925, 5.669], [0.814, 5.925, 5.669], [-10.61, 9.876, 5.501], [-8.987, 3.955, 5.501], [0.752, 3.955, 5.501], [-4.117, 3.955, 5.501], [-8.865, 7.896, 5.5], [-3.996, 7.896, 5.5], [-13.734, 7.896, 5.5], [-2.372, 1.975, 5.5], [-9.738, 8.884, 6.836], [-8.115, 2.963, 6.836], [1.624, 2.963, 6.836], [-3.245, 2.963, 6.836], [-11.36, 5.923, 6.892], [-6.491, 5.923, 6.892], [-16.23, 5.923, 6.892], [-1.622, 5.923, 6.892], [-8.13, 9.856, 6.9], [-6.506, 3.935, 6.9], [-12.999, 9.856, 6.9], [-1.637, 3.935, 6.9], [-11.346, 7.911, 6.898], [-6.477, 7.911, 6.898], [0.016, 1.99, 6.898], [-4.853, 1.99, 6.898], [-12.174, 8.882, 8.314], [-7.304, 8.882, 8.314], [-0.812, 2.96, 8.314], [-5.681, 2.96, 8.314], [-8.927, 5.921, 8.314], [-4.058, 5.921, 8.314], [-13.797, 5.921, 8.314], [0.812, 5.921, 8.314], [-10.55, 9.848, 8.314], [-8.927, 3.927, 8.314], [0.812, 3.927, 8.314], [-4.058, 3.927, 8.314], [-8.927, 7.915, 8.314], [-4.058, 7.915, 8.314], [-13.797, 7.915, 8.314], [-2.435, 1.994, 8.314], [-9.75, 8.875, 9.728], [-8.104, 2.966, 9.726], [1.622, 2.937, 9.734], [-3.243, 2.98, 9.731], [-11.381, 5.917, 9.702], [-6.476, 5.923, 9.698], [0.003, -0.03, 9.74], [-1.627, 5.947, 9.74], [-8.129, 9.84, 9.705], [-6.48, 3.925, 9.737], [-12.974, 9.804, 9.765], [-1.606, 3.934, 9.735], [-11.375, 7.918, 9.74], [-6.478, 7.924, 9.702], [-0.013, 1.984, 9.734], [-4.877, 2.037, 9.758], [-12.182, 8.819, 11.203], [-7.302, 8.88, 11.099], [-0.811, 2.957, 11.148], [-5.67, 3.022, 11.196], [-8.928, 5.918, 11.039], [-4.031, 5.97, 11.156], [-13.822, 5.869, 11.165], [0.806, 5.913, 11.085], [-10.576, 9.812, 11.173], [-8.937, 3.947, 11.098], [0.81, 3.902, 11.156], [-4.045, 3.999, 11.126], [-8.915, 7.89, 11.096], [-4.027, 7.947, 11.162], [-13.801, 7.84, 11.125], [-2.426, 2.006, 11.14], [-9.679, 8.895, 12.661], [-8.154, 2.92, 12.664], [1.537, 2.739, 12.634], [-3.156, 3.138, 12.618], [-11.279, 5.894, 12.421], [-6.58, 5.934, 12.412], [-0.178, -0.188, 12.488], [-1.465, 6.095, 12.49], [-8.086, 9.836, 12.481], [-6.515, 3.953, 12.747], [-13.034, 9.691, 12.681], [-1.517, 4.042, 12.631], [-11.339, 7.881, 12.763], [-6.508, 7.916, 12.468], [-0.12, 1.871, 12.634], [-4.791, 2.14, 12.627], [-2.514, 5.086, 14.547], [-0.856, 2.957, 14.385], [-6.634, 7.605, 14.484], [-5.357, 4.774, 14.442], [-4.019, 2.196, 14.589], [0.776, 5.95, 14.319], [-11.051, 10.062, 14.411], [-9.728, 7.228, 14.448], [-8.23, 4.619, 14.428], [-3.764, 7.66, 14.489], [-13.969, 9.643, 14.615], [-12.604, 7.035, 14.418], [-8.143, 10.168, 14.502], [-12.19, 12.663, 14.569], [-1.523, 6.829, 16.785], [-0.07, 4.473, 16.694], [-5.868, 9.094, 16.737], [-4.543, 6.465, 16.744], [-3.112, 3.885, 16.817], [-1.667, 1.451, 16.702], [-10.198, 11.286, 16.721], [-8.867, 8.671, 16.748], [-7.5, 6.054, 16.71], [-6.149, 3.471, 16.686], [-13.201, 10.923, 16.787], [-11.825, 8.363, 16.672], [-10.476, 5.781, 16.716], [-14.854, 7.95, 16.827], [-2.262, 5.497, 19.018], [-0.871, 2.96, 19.018], [-6.668, 7.612, 19.018], [-5.276, 5.074, 19.018], [-3.885, 2.537, 19.018], [0.752, 5.92, 19.018], [-11.073, 9.727, 19.018], [-9.682, 7.189, 19.018], [-8.291, 4.651, 19.018], [-3.653, 8.035, 19.018], [-14.088, 9.304, 19.018], [-12.696, 6.766, 19.018], [-8.059, 10.15, 19.018], [-12.464, 12.264, 19.018], [-1.45, 6.978, 21.349], [-0.059, 4.44, 21.349], [-5.856, 9.092, 21.349], [-4.465, 6.555, 21.349], [-3.074, 4.017, 21.349], [-1.682, 1.479, 21.349], [-10.262, 11.207, 21.349], [-8.87, 8.669, 21.349], [-7.479, 6.132, 21.349], [-6.088, 3.594, 21.349], [-13.276, 10.784, 21.349], [-11.885, 8.246, 21.349], [-10.494, 5.709, 21.349], [-14.899, 7.824, 21.349]]}, "structure_relaxed_by_DFT": {"cell_angstrom": [[3.246, 5.921, 0.0], [-16.231, 5.921, 0.0], [0.0, 0.0, 26.849]], "elements": ["Co", "Co", "Co", "Co", "Pt", "Pt", "Pt", "Pt", "O", "O", "O", "O", "O", "O", "O", "O", "Co", "Co", "Co", "Co", "Pt", "Pt", "Pt", "Pt", "O", "O", "O", "O", "O", "O", "O", "O", "Co", "Co", "Co", "Co", "Pt", "Pt", "Pt", "Pt", "O", "O", "O", "O", "O", "O", "O", "O", "Co", "Co", "Co", "Co", "Pt", "Pt", "Pt", "Pt", "O", "O", "O", "O", "O", "O", "O", "O", "Co", "Co", "Co", "Co", "Pt", "Pt", "Pt", "Pt", "O", "O", "O", "O", "O", "O", "O", "O", "Co", "Co", "Co", "Co", "Pt", "Pt", "Pt", "Pt", "O", "O", "O", "O", "O", "O", "O", "O", "Nb", "Nb", "Nb", "Nb", "Nb", "Nb", "Nb", "Nb", "Nb", "Nb", "Nb", "Nb", "Nb", "Nb", "Nb", "Nb", "Nb", "Nb", "Nb", "Nb", "Nb", "Nb", "Nb", "Nb", "Nb", "Nb", "Nb", "Nb", "Nb", "Nb", "Nb", "Nb", "Nb", "Nb", "Nb", "Nb", "Nb", "Nb", "Nb", "Nb", "Nb", "Nb", "Nb", "Nb", "Nb", "Nb", "Nb", "Nb", "Nb", "Nb", "Nb", "Nb", "Nb", "Nb", "Nb", "Nb"], "positions_angstrom": [[-12.172, 8.886, 5.564], [-7.302, 8.886, 5.564], [-0.81, 2.964, 5.564], [-5.679, 2.964, 5.564], [-8.925, 5.925, 5.669], [-4.056, 5.925, 5.669], [-13.794, 5.925, 5.669], [0.814, 5.925, 5.669], [-10.61, 9.876, 5.501], [-8.987, 3.955, 5.501], [0.752, 3.955, 5.501], [-4.117, 3.955, 5.501], [-8.865, 7.896, 5.5], [-3.996, 7.896, 5.5], [-13.734, 7.896, 5.5], [-2.372, 1.975, 5.5], [-9.738, 8.884, 6.836], [-8.115, 2.963, 6.836], [1.624, 2.963, 6.836], [-3.245, 2.963, 6.836], [-11.36, 5.923, 6.892], [-6.491, 5.923, 6.892], [-16.23, 5.923, 6.892], [-1.622, 5.923, 6.892], [-8.13, 9.856, 6.9], [-6.506, 3.935, 6.9], [-12.999, 9.856, 6.9], [-1.637, 3.935, 6.9], [-11.346, 7.911, 6.898], [-6.477, 7.911, 6.898], [0.016, 1.99, 6.898], [-4.853, 1.99, 6.898], [-12.174, 8.882, 8.314], [-7.304, 8.882, 8.314], [-0.812, 2.96, 8.314], [-5.681, 2.96, 8.314], [-8.927, 5.921, 8.314], [-4.058, 5.921, 8.314], [-13.797, 5.921, 8.314], [0.812, 5.921, 8.314], [-10.55, 9.848, 8.314], [-8.927, 3.927, 8.314], [0.812, 3.927, 8.314], [-4.058, 3.927, 8.314], [-8.927, 7.915, 8.314], [-4.058, 7.915, 8.314], [-13.797, 7.915, 8.314], [-2.435, 1.994, 8.314], [-9.749, 8.879, 9.725], [-8.108, 2.963, 9.725], [1.623, 2.942, 9.727], [-3.248, 2.977, 9.725], [-11.374, 5.923, 9.688], [-6.484, 5.918, 9.686], [0.003, -0.024, 9.72], [-1.628, 5.943, 9.718], [-8.128, 9.849, 9.695], [-6.488, 3.925, 9.73], [-12.976, 9.814, 9.753], [-1.614, 3.939, 9.721], [-11.37, 7.916, 9.731], [-6.483, 7.913, 9.695], [-0.01, 1.98, 9.721], [-4.88, 2.026, 9.751], [-12.175, 8.828, 11.196], [-7.306, 8.881, 11.086], [-0.813, 2.96, 11.132], [-5.684, 3.011, 11.194], [-8.932, 5.92, 11.015], [-4.045, 5.961, 11.096], [-13.813, 5.879, 11.098], [0.809, 5.919, 11.063], [-10.57, 9.817, 11.153], [-8.938, 3.942, 11.08], [0.81, 3.906, 11.127], [-4.06, 3.984, 11.102], [-8.922, 7.899, 11.082], [-4.042, 7.943, 11.151], [-13.798, 7.856, 11.105], [-2.435, 2.011, 11.123], [-9.656, 8.911, 12.679], [-8.201, 2.921, 12.685], [1.537, 2.747, 12.633], [-3.167, 3.158, 12.622], [-11.292, 5.913, 12.403], [-6.573, 5.923, 12.395], [-0.165, -0.182, 12.448], [-1.469, 6.094, 12.447], [-8.079, 9.845, 12.455], [-6.538, 3.93, 12.739], [-13.044, 9.687, 12.656], [-1.53, 4.033, 12.569], [-11.324, 7.908, 12.749], [-6.534, 7.913, 12.451], [-0.105, 1.884, 12.58], [-4.807, 2.149, 12.635], [-2.488, 5.096, 14.533], [-0.84, 2.968, 14.334], [-6.576, 7.595, 14.474], [-5.315, 4.777, 14.433], [-3.942, 2.193, 14.603], [0.786, 5.939, 14.311], [-11.048, 10.056, 14.421], [-9.703, 7.237, 14.458], [-8.209, 4.599, 14.455], [-3.652, 7.691, 14.456], [-13.979, 9.663, 14.61], [-12.602, 7.059, 14.424], [-8.12, 10.163, 14.481], [-12.178, 12.68, 14.538], [-1.518, 6.824, 16.739], [-0.054, 4.47, 16.656], [-5.849, 9.087, 16.696], [-4.528, 6.448, 16.677], [-3.102, 3.882, 16.766], [-1.637, 1.465, 16.658], [-10.164, 11.314, 16.663], [-8.84, 8.675, 16.699], [-7.49, 6.072, 16.671], [-6.119, 3.458, 16.66], [-13.162, 10.948, 16.741], [-11.812, 8.383, 16.656], [-10.445, 5.767, 16.673], [-14.823, 7.97, 16.767], [-2.243, 5.5, 18.919], [-0.852, 2.962, 18.919], [-6.648, 7.615, 18.919], [-5.257, 5.077, 18.919], [-3.866, 2.539, 18.919], [0.772, 5.923, 18.919], [-11.054, 9.729, 18.919], [-9.663, 7.192, 18.919], [-8.272, 4.654, 18.919], [-3.634, 8.038, 18.919], [-14.068, 9.306, 18.919], [-12.677, 6.769, 18.919], [-8.04, 10.152, 18.919], [-12.445, 12.267, 18.919], [-1.431, 6.98, 21.249], [-0.04, 4.443, 21.249], [-5.837, 9.095, 21.249], [-4.446, 6.557, 21.249], [-3.054, 4.02, 21.249], [-1.663, 1.482, 21.249], [-10.242, 11.21, 21.249], [-8.851, 8.672, 21.249], [-7.46, 6.134, 21.249], [-6.069, 3.597, 21.249], [-13.257, 10.787, 21.249], [-11.866, 8.249, 21.249], [-10.474, 5.711, 21.249], [-14.88, 7.826, 21.249]]}, "notes_on_the_results": {"known_limit": "The work to part is the strained film's, while the metal's surface energy is the unstrained one. The contact angle, the cap on the work of adhesion and any interface energy therefore mix the two, and may be biased where the strain changes the film's area by over 5%, as it does in this cell. The size of that bias wasn't calculated. There is no Hubbard U, and no spin unless the metal is a magnet, so the oxide's metal ions at the cut face may be poorly described. ", "warnings": ["The ceramic's top, from which the height is taken, is at its highest O, and 0.23 Å above the bare face's. Of the atoms in its outer 1 Å, 4 of 8 O have risen by 0.12 to 0.24 Å, 4 of 4 Co have risen by 0.16 to 0.23 Å and 2 of 4 Pt have risen by 0.12 Å. The rest have kept their heights within 0.1 Å.", "By PET-MAD's energies of known phases, these two would react, by 0.89 eV an atom. This is their contact before any new phase has grown."]}, "run_times": ["search of a film's placings with PET-MAD (152 atoms): 97 s on 16 vCPUs (Intel Xeon).", "r²SCAN+rVV10 relaxation of a slab, 5 runs (56 to 152 atoms): 57 to 1,317 s each on 16 vCPUs (AMD EPYC, Intel Xeon)."]}